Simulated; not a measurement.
{"formula": "Cu2In2Se3S", "space_group": "C2", "property": "point defect", "of": {"defect": "F on Se's site", "site": ["Se", "2a", 0, 0.7674, 0]}, "method": {"name": "HSE06 supercell at one k-point, with the atoms held where r²SCAN left them after a search in PBEsol, and corrected for its size", "program": "VASP 6.6.1, with our DFT code for the band gap and the permittivities, and pydefect 0.10.1 for the correction", "known_error": "Twenty donors' levels were 0.13 eV from measured ones on average, but the eight deeper than 0.1 eV were 0.3 off and the worst 1.2."}, "notes": ["A shallow level's depth isn't the hybrid's own, since the model takes its mass and permittivity from the study in r²SCAN.", "The remaining notes are on the crystal's structure and ground state.", "r²SCAN puts Cu's and Ag's filled d levels too high, so such a compound's gap is typically 0.6 to 1.1 eV too narrow, and can close."], "caution": "Some of these results are doubtful; see the notes after them.", "values": {"host_band_gap_eV": 0.88, "stable_charges": [1, 0], "transition_levels": [{"charges": "+1/0", "above_valence_band_eV": 0.88, "below_conduction_band_eV": 0.0, "kind": "shallow donor"}]}, "structure": {"cell": {"a": 12.878, "b": 5.727, "c": 5.736, "beta": 116.42}, "sites": [["Cu", "4c", 0.118, 0, 0.8516], ["In", "4c", 0.1237, 0.4808, 0.3776], ["Se", "2a", 0, 0.7674, 0], ["Se", "4c", 0.2502, 0.2362, 0.2175], ["S", "2b", 0, 0.215, 0.5]], "relaxed_in": "r²SCAN", "starting_structure": "a calculated one, made by putting other elements into a structure from the Materials Project or the Crystallography Open Database and relaxing it with the learned potential PET-OMat"}, "ground_state": {"method": "r²SCAN", "program": "our DFT code", "energy_above_hull_meV_per_atom": 2, "magnetic_order": "none"}, "notes_on_the_results": {"notes": ["Charges from +1 to −1 were calculated, in a supercell of 48 atoms whose images lie 10.7 Å apart. There, at one mean-value k-point, away from Γ, VASP relaxed twelve defect structures with PBEsol, and then, with r²SCAN, the best at each charge that the defect held. A relaxation stops, often at its first step in the second functional, once it is predicted to gain under 4 meV more in the first or 8 meV in the second, and that gain is counted. One that runs out of steps may have up to 50 meV left. The size correction (after Kumagai and Oba) uses a static permittivity of 12.3 to 13.2 by axis, from our DFT code's perturbation theory with r²SCAN. That functional gives this crystal a direct gap of only 0.15 eV, so the permittivity is a rough one, from a coarse k-mesh that avoids the points of high symmetry. Of two sites it is on the one that is lowest at a charge of +1, by 0.06 eV in PBEsol. Its other charges were started only there, and on another site its levels may differ.", "VASP then ran HSE06 on three of the defect's structures and on the perfect cell, with the atoms held. Those are the states that were stable in r²SCAN or might become so, and the hybrid hasn't tested any other charge. The valence-band top is the perfect cell's highest level, moved by r²SCAN's step from its k-point to the true top, and the gap of 0.9 eV is HSE06's by our DFT code.", "As the Fermi level rises through the gap, the defect's charge goes from +1 to 0. (+1/0) is shallow: no deeper state of its electron was found, and a hydrogen-like model with a calculated band mass of 0.084 free-electron masses binds it by under 0.01 eV. No negative state was found to be stable in the gap (though the crossing (+1/−1) lies only 0.16 eV inside the conduction band).", "Counting from the valence-band top, the study from r²SCAN's energies, in the same gap, has (+1/0) shallow, under 0.01 eV from the conduction-band bottom by a hydrogen-like model.", "At a charge of +1, it has 2 In at 2.17 Å, where Se had 2 Cu at 2.44 Å and 2 In at 2.62 Å (of which 2 Cu are now 3.64 Å away), and lies 1.0 Å off the site.", "With so narrow a gap in r²SCAN the bands are far from parabolic, so the band mass is rough, and so is a shallow level's depth. Only the nearest neighbours are listed, so longer bonds may be left out."]}, "run_times": {"this_property": ["Our DFT code, r²SCAN single point (8 atoms, 48 k-points): 13 s on 4 vCPUs (AMD EPYC).", "Our DFT code, HSE06 single point, 2 runs (8 atoms, 75 k-points): 71 s to 1.7 min each on 16 vCPUs (AMD EPYC).", "Our DFT code, HSE06 single point with band energies (8 atoms, 75 k-points, bands at 5 k-points): 98 s on 16 vCPUs (AMD EPYC).", "Our DFT code, r²SCAN single point with band energies (8 atoms, 5×5×5 k-mesh, bands at 4 k-points): 17 s on 4 vCPUs (AMD EPYC).", "Our DFT code, r²SCAN DFPT permittivity and Born charges with their ground state (8 atoms, 50 k-points): 2.9 min on 16 vCPUs (AMD EPYC).", "Our DFT code, r²SCAN DFPT Γ-point phonons with their ground state (8 atoms, 50 k-points): 15 min on 16 vCPUs (AMD EPYC).", "pydefect, finite-size charge corrections, 13 runs: 2 s each on 4 vCPUs, summing to 26 s.", "Its runs, timed or not, include those on the perfect crystal, and the semilocal search for the defect's structures."]}}